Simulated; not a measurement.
{"formula": "Sc3CuAl", "space_group": "Cmcm", "property": "orbital make-up of the electronic states", "method": {"name": "r²SCAN, with Löwdin's projections of the states", "program": "our DFT code", "known_error": "In our tests on 61 crystals, our DFT code and VASP agreed within 0.05 eV on a centre and 1 point on a share nine times in ten, but another choice of orbitals often changes a share by 10 to 60% of itself, and typically moves a centre by 0.1 eV, or by 0.3 for an early metal's d and 0.7 for a metal's p."}, "notes": ["Our DFT code projects the states on free atoms' orbitals, made orthogonal by Löwdin's method, and our own script averages over energy, so counts and shares are approximate.", "A shell's centre is the mean energy of the middle 80% of its filled states, over all its element's atoms, and its marks are the means around their 10% and 90% points. Its count includes its share of the bonds, so a formally empty shell has one too.", "Energies are from the Fermi level, and states are counted down to −12 eV, or −17 for Sc 3d and Al 3p. A shell may have gaps between its marks, so its centre is a mean and needn't be a level. Weight in a distant band can pull a mark far out, and the centre too.", "Densities of states are of both spins, and are converged to about 5%, except beside narrow peaks and in dips. Those at the Fermi level are averaged over about 0.1 eV, so beside a steep edge they take in its tail.", "The rest of the states lies in shells that aren't named, such as most elements' outer s, or in no orbital, as between the atoms. Most metals' empty p shells aren't projected on, so their neighbours' counts and shares take in part of that weight.", "The d shell of Sc is wide enough to take in part of the neighbours' states, so its weight in the filled states and at the Fermi level can be too high.", "The remaining notes are on the crystal's structure and ground state.", "r²SCAN can give a metal moments that are too large, or that the real one lacks, and can choose the wrong order."], "caution": "The crystal's structure or ground state is in some doubt; see the notes after the results.", "values": {"filled_shells": {"Sc 3d": {"electrons_per_atom": 1.9, "centre_eV": -1.38, "lower_mark_eV": -3.7, "upper_mark_eV": -0.2}, "Cu 3d": {"electrons_per_atom": 9.7, "centre_eV": -3.04, "lower_mark_eV": -3.3, "upper_mark_eV": -2.4}, "Al 3p": {"electrons_per_atom": 2.8, "centre_eV": -2.06, "lower_mark_eV": -4.2, "upper_mark_eV": -0.5}}, "states_at_the_fermi_level_per_eV_per_atom": 0.68, "mean_states_per_eV_per_atom_in_ranges_from_the_fermi_level": {"−1.5 to 0 eV": 0.79, "−0.3 to 0 eV": 0.86, "0 to 0.3 eV": 0.66, "0 to 1.5 eV": 0.9}, "shares_at_the_fermi_level_percent": {"Sc 3d": 69, "Al 3p": 12, "Cu 3d": 5, "the rest": 14}, "states_at_the_fermi_level_per_eV_per_atom_of_its_element": {"Sc 3d": 0.78, "Cu 3d": 0.18, "Al 3p": 0.41}}, "structure": {"cell": {"a": 4.723, "b": 17.792, "c": 4.718}, "sites": [["Sc", "4c", 0, 0.061, 0.25], ["Sc", "4c", 0, 0.2493, 0.25], ["Sc", "4c", 0, 0.4361, 0.25], ["Cu", "4c", 0, 0.6583, 0.25], ["Al", "4c", 0, 0.8443, 0.25]], "relaxed_in": "r²SCAN", "starting_structure": "a calculated one from the Alexandria database"}, "ground_state": {"method": "r²SCAN", "program": "our DFT code", "energy_above_hull_meV_per_atom": 74, "magnetic_order": "ferromagnetic", "kind_of_order_is_decided_in_this_method": false}, "notes_on_the_results": {"notes": ["Within 1.5 eV of the Fermi level the density of states, per eV and atom and averaged over about 0.1 eV, is highest (1.30) at +1.40 eV. Within 1.5 eV of the Fermi level it is lowest (0.54) at +0.65 eV.", "The remaining notes are on the crystal's structure and ground state.", "The magnetic order is undecided, since the lowest states are too close to rank with confidence."]}, "run_times": {"this_property": ["Our DFT code, r²SCAN single point with density of states (10 atoms, 8×8×8 k-mesh, 3,150-point k-mesh for the density of states, spin-polarised): 1.7 min on 16 vCPUs (AMD EPYC)."]}}